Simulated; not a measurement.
{"formula": "Ca2BiIrO8", "space_group": "Cmmm", "property": "Seebeck coefficient against doping and temperature", "of": {"carriers": "electrons"}, "method": {"name": "Boltzmann equation at a constant relaxation time, on HSE06's bands with spin–orbit coupling, as our own script fitted them to its levels and r²SCAN's", "program": "The DFT code and BoltzTraP2 26.3.1", "known_error": "In our tests on 16 doped crystals with gaps under 1 eV in r²SCAN, it missed 66 measured coefficients by 20 μV/K in the median, and nine in ten by under 70."}, "notes": ["BoltzTraP2 interpolated the bands from 152 k-points that symmetry leaves distinct, and misses further points near the edges by about 1 meV.", "Each mass is that of one parabolic band with as many electrons and the same conductivity or Seebeck coefficient. Those are of the electrons alone, and count the undoped crystal's own among them.", "The values without an axis are for grains of all orientations side by side.", "While one sign of carrier conducts, the coefficient depends on how the relaxation time changes with energy, and not on its length. The second set of values has scattering in proportion to the density of states, which in doped crystals missed measurements by more, nearly always falling short, and sometimes had the wrong sign.", "Doping only moves the Fermi level in the static crystal's bands, which is crude at 10²¹ per cm³. Phonon drag and polarons are left out, and whether the crystal can be so doped or so heated isn't calculated."], "caution": "Some of these results are doubtful; see the notes after them.", "structure": {"cell": {"a": 7.019, "b": 7.233, "c": 6.576}, "sites": [["Ca", "4k", 0, 0, 0.2511], ["Bi", "2b", 0.5, 0, 0], ["Ir", "2c", 0.5, 0, 0.5], ["O", "4g", 0.2117, 0, 0], ["O", "4h", 0.2445, 0, 0.5], ["O", "8n", 0, 0.3232, 0.2778]], "relaxed_in": "r²SCAN", "starting_structure": "a calculated one from the Alexandria database"}, "values": {"net_doping_per_cm3": [1e+18, 1e+19, 1e+20, 1e+21], "seebeck_coefficient_microvolt_per_K": {"300 K": [-771, -573, -375, -177], "600 K": [-799, -601, -402, -199], "900 K": [123, -577, -409, -205]}, "seebeck_coefficient_with_scattering_by_density_of_states_microvolt_per_K": {"300 K": [-696, -498, -305, -138], "600 K": [-780, -582, -384, -188], "900 K": [562, -495, -404, -205]}, "seebeck_coefficient_by_axis_microvolt_per_K": {"a": {"300 K": [-780, -581, -383, -186], "600 K": [-808, -610, -411, -208], "900 K": [226, -575, -417, -213]}, "b": {"300 K": [-754, -556, -358, -162], "600 K": [-786, -588, -389, -185], "900 K": [-496, -592, -398, -194]}, "c": {"300 K": [-778, -580, -382, -182], "600 K": [-802, -604, -405, -202], "900 K": [231, -570, -410, -206]}}, "conductivity_over_relaxation_time_1e18_per_ohm_m_s": {"300 K": [0.0049, 0.048, 0.48, 4.4], "600 K": [0.0031, 0.031, 0.31, 2.9], "900 K": [0.0062, 0.023, 0.22, 2.0]}, "conductivity_over_relaxation_time_by_axis_1e18_per_ohm_m_s": {"a": {"300 K": [0.0039, 0.039, 0.39, 3.6], "600 K": [0.0027, 0.027, 0.27, 2.5], "900 K": [0.0065, 0.021, 0.2, 1.9]}, "b": {"300 K": [0.0046, 0.046, 0.45, 3.9], "600 K": [0.0026, 0.026, 0.26, 2.3], "900 K": [0.0027, 0.018, 0.17, 1.6]}, "c": {"300 K": [0.006, 0.06, 0.6, 5.6], "600 K": [0.004, 0.04, 0.4, 3.7], "900 K": [0.0092, 0.03, 0.29, 2.7]}}, "undoped_seebeck_coefficient_microvolt_per_K": {"600 K": 734, "900 K": 571}, "undoped_seebeck_coefficient_with_scattering_by_density_of_states_microvolt_per_K": {"600 K": 1027, "900 K": 723}, "undoped_seebeck_coefficient_by_axis_microvolt_per_K": {"a": {"600 K": 847, "900 K": 612}, "b": {"600 K": -119, "900 K": -28}, "c": {"600 K": 808, "900 K": 629}}, "undoped_conductivity_over_relaxation_time_1e18_per_ohm_m_s": {"600 K": 0.0001, "900 K": 0.0087}, "undoped_conductivity_over_relaxation_time_by_axis_1e18_per_ohm_m_s": {"a": {"600 K": 0.00012, "900 K": 0.01}, "b": {"600 K": 3e-05, "900 K": 0.002}, "c": {"600 K": 0.00016, "900 K": 0.014}}, "undoped_carriers_of_each_sign_per_cm3": {"600 K": 6000000000000000.0, "900 K": 5.7e+17}, "fermi_level_above_the_conduction_band_bottom_eV": {"300 K": [-0.17, -0.11, -0.05, 0.02], "600 K": [-0.4, -0.28, -0.16, -0.03], "900 K": [-0.61, -0.45, -0.27, -0.09]}, "conductivity_mass_in_electron_masses": {"300 K": [5.8, 5.8, 5.9, 6.4], "600 K": [9.1, 9.1, 9.1, 9.9], "900 K": [13, 13, 13, 14]}, "seebeck_mass_in_electron_masses": {"300 K": [8.6, 8.6, 8.5, 7.9], "600 K": [5.4, 5.3, 5.3, 4.8], "900 K": [3.8, 3.8, 3.7, 3.4]}, "highest_power_factor_over_relaxation_time_1e10_W_per_m_K2_s": {"300 K": 14, "600 K": 11, "900 K": 8.6}, "doping_at_that_power_factor_per_cm3": {"300 K": 9e+20, "600 K": 1e+21, "900 K": 1e+21}, "seebeck_coefficient_at_that_power_factor_microvolt_per_K": {"300 K": -187, "600 K": -199, "900 K": -205}, "gap_of_these_bands_eV": 1.25}, "ground_state": {"method": "r²SCAN", "program": "dft", "energy_above_hull_meV_per_atom": 89, "magnetic_order": "none"}, "notes_on_the_results": {"notes": ["The electrons are so heavy that they may hop rather than move in bands, which the calculation assumes.", "The bands are r²SCAN's, corrected by a fit to HSE06's own levels at 42 k-points. Near the edges the fit misses a point that is left out of it by about 6 meV, on average.", "The bands have a gap of 1.25 eV, against a gap of 0.46 eV in r²SCAN with spin–orbit coupling.", "Within 0.3 eV of their bottom, the conduction bands have minima at the zone-boundary point k = (0, 0, 0.5) (one valley) and at the zone-boundary point k = (0, 1, 0.5) (one valley, 0.02 eV higher). Here k is in the reciprocal axes of the conventional cell. Valleys with a barrier of under 15 meV between them count as one.", "The undoped crystal's own electrons and holes change the coefficient by 10 μV/K or more up to 10¹⁹ per cm³ at 900 K, and the second set's often at heavier doping and lower temperature too. Those values, of which some even have their sign reversed, hang on the gap, and on giving electrons and holes the same relaxation time.", "The undoped values hang on the gap, and the coefficient above all on the assumption that electrons and holes have the same relaxation time. At 600 K they hold only for a perfect crystal, since a real one's defects can outnumber so few carriers. At 600 K the coefficient can be tens of μV/K off, since the sums count no state over 18 kT from the Fermi level. At 300 K the gap is too wide for the sums to give them.", "The highest power factor is sought among the dopings of 10¹⁷ to 10²¹ per cm³ that give the coefficient the carriers' own sign, and leave the Fermi level within 0.5 eV of the gap. At 600 and 900 K it is still rising at one of those limits.", "The remaining notes are on the crystal's structure and ground state.", "In r²SCAN, a gap as narrow as this crystal's is often half the real one, or less."]}, "run_times": {"this_property": ["r²SCAN+SOC single point with band energies, 4 runs (12 atoms, 96 k-points): from 15 s (bands at 12 k-points) to 47 s (bands at 131 k-points) on 16 vCPUs (Intel Xeon), summing to 96 s.", "Gaussian-process model of a hybrid's correction to the bands, 3 runs: 1 s each on 4 vCPUs (AMD EPYC), summing to 3 s.", "HSE06+SOC single point with band energies, 2 runs (12 atoms, 32 k-points, light settings): 1.7 min (bands at 12 k-points) and 2.0 min (bands at 18 k-points) on 16 vCPUs (Intel Xeon).", "BoltzTraP2, band interpolation and Boltzmann transport (12 atoms, 9 bands, 152 irreducible k-points): 2 s on 4 vCPUs (AMD EPYC).", "BoltzTraP2, band interpolation and search for valleys (12 atoms, 9 bands, 152 irreducible k-points): 1 s on 4 vCPUs (AMD EPYC).", "Together these used 84 vCPU-minutes."]}}